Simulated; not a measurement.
{"material": "amorphous Si₇₀N₃₀ at 2.607 g/cm³", "nominal_atomic_percent": {"N": 30.0, "Si": 70.0}, "how_its_cells_were_made": "Learned potentials (NEPs) cooled 6 melts of about 100 atoms (starting temperature 3100 to 3200 K) at 5.4 to 22 K/ps, at the stated density. Of several coolings of each, the amorphous one of lowest energy was annealed by the learned potential PET-MAD. The amorphous ones were 6 from NEP89. VASP, in r²SCAN+rVV10 without spin, then relaxed each glass's atoms at 0 K. Springs hindered gas molecules from forming while it was hot. The density is an input. So fast a quench leaves far more dangling bonds than a real film has, and the composition may really crystallise or unmix.", "cell": "Number 5 of 6. One cell's values scatter about the glass's.", "atoms_in_the_cell": {"N": 30, "Si": 70}, "structure": {"method": "A learned potential's quench, last relaxed in r²SCAN+rVV10 by our DFT code.", "cubic_cell_side_angstrom": 11.497, "positions_angstrom": {"N": [[7.5, 8.42, 3.64], [3.25, 8.29, 1.07], [1.51, 7.26, 10.77], [4.76, 9.06, 3.15], [9.05, 10.06, 5.47], [1.77, 8.36, 3.35], [0.07, 9.66, 10.46], [4.08, 10.99, 0.67], [5.75, 10.06, 10.16], [6.07, 6.93, 1.74], [4.62, 9.17, 7.84], [6.81, 9.5, 1.1], [7.38, 0.78, 9.53], [9.02, 0.82, 7.33], [7.55, 11.25, 3.42], [3.21, 9.65, 5.45], [1.79, 10.54, 7.67], [7.47, 10.06, 7.86], [2.21, 7.11, 5.82], [10.18, 0.56, 9.83], [0.31, 9.24, 5.63], [4.39, 7.45, 10.16], [1.03, 8.16, 8.2], [8.64, 9.89, 10.4], [8.36, 7.4, 0.12], [10.33, 9.96, 7.98], [3.83, 6.52, 3.48], [6.11, 9.9, 5.49], [2.85, 9.54, 10.14], [3.36, 5.48, 0.39]], "Si": [[4.29, 0.84, 7.64], [8.44, 4.46, 11.17], [2.04, 0.66, 8.29], [10.3, 9.64, 2.12], [5.59, 6.19, 9.94], [11.11, 1.1, 11.2], [0.44, 4.34, 0.09], [10.19, 10.32, 9.68], [6.27, 8.53, 2.39], [5.45, 5.96, 3.08], [7.27, 7.0, 6.82], [5.81, 3.91, 2.09], [6.23, 9.15, 7.06], [2.29, 1.01, 2.59], [4.11, 4.57, 10.53], [1.35, 8.67, 9.81], [1.0, 3.64, 9.38], [2.81, 9.84, 0.38], [5.25, 2.6, 11.22], [3.77, 2.25, 5.89], [3.15, 7.1, 11.34], [1.84, 8.63, 5.06], [2.71, 4.93, 8.51], [0.48, 2.39, 3.41], [8.65, 3.81, 8.94], [3.76, 2.84, 2.21], [3.43, 1.13, 0.45], [8.95, 10.6, 7.1], [9.55, 6.5, 10.68], [10.09, 3.08, 0.59], [7.27, 10.53, 9.5], [11.03, 5.68, 6.63], [8.93, 1.42, 8.97], [8.8, 0.16, 2.19], [4.63, 10.08, 4.55], [6.77, 3.45, 7.68], [1.29, 4.61, 3.6], [8.42, 9.09, 0.45], [0.21, 7.72, 2.61], [3.38, 8.04, 2.75], [1.5, 6.69, 7.39], [6.39, 1.02, 3.05], [10.96, 5.96, 4.18], [9.72, 2.0, 6.27], [11.33, 3.45, 7.3], [2.91, 5.84, 4.84], [4.26, 0.87, 4.03], [3.93, 4.53, 6.5], [5.95, 1.7, 9.02], [0.43, 10.48, 0.56], [7.26, 6.83, 4.45], [4.44, 9.06, 9.56], [1.48, 1.99, 6.49], [7.54, 3.06, 3.43], [11.43, 0.95, 5.11], [6.94, 1.11, 0.74], [8.8, 5.1, 4.17], [0.21, 6.66, 0.28], [1.71, 1.6, 10.34], [10.65, 10.2, 4.66], [9.72, 2.29, 2.66], [0.4, 9.53, 7.34], [2.33, 4.48, 1.4], [7.59, 9.92, 4.52], [3.42, 10.23, 7.07], [7.99, 3.45, 5.66], [9.23, 6.09, 8.15], [5.77, 10.67, 0.31], [6.99, 6.33, 0.34], [5.75, 5.5, 7.66]]}}, "density": {"method": "It's an input.", "g_per_cm3": 2.61}, "pressure": {"method": "The static pressure at that density, in r²SCAN+rVV10 by our DFT code.", "known_error": "It was within 1.5 GPa of VASP's in 19 films. It depends on the quench, and isn't a prediction of a deposited film's stress.", "gpa": -0.7}, "thermal_conductivity": {"method": "Calculated by the harmonic theory of Allen and Feldman, in r²SCAN+rVV10 without spin, by our plane-wave PAW DFT code. That relaxed the cell's atoms again at its volume, to 0.003 eV/Å, and found its force constants by perturbation theory, at 500 eV and the k-point (¼, ¼, ¼). They were interpolated to 4×4×4 wavevectors. The long-ranged forces of the Born charges are left out in this cell, where the filled and empty levels at that k-point, which may be a defect's, lie within 0.5 eV, and the levels there are smeared by 0.05 eV. A mode's diffusivity sums its couplings to the others by the heat flux, and we gave that sum's delta function a Gaussian's standard deviation of 1.3 meV, which is four spacings of the lower half of the modes. The modes have Bose–Einstein statistics, and the structure is frozen at every temperature. Anharmonicity, the long free paths of sound waves, any electrons' heat and a film's interfaces are left out.", "known_error": "It failed its check, and can read far too low. For 17 films of silicon nitride, silicon and carbon at room temperature, it gave a median 0.7 of the measured value, and 0.4 to 1.0 for eight in ten. It told them apart no better than one constant does. Hydrogenated silicon came out at a third of the measured value, and a bulk diamond-like carbon at under a tenth. Three carbon films read 0.8 to 1.5 at room temperature, and 0.4 to 0.9 at 100 K.", "cautions": ["Some of these results are doubtful; see the notes after them."], "at_300_k_w_per_m_k": 0.868, "along_x_y_and_z_at_300_k_w_per_m_k": [0.976, 0.74, 0.888], "by_temperature_w_per_m_k": {"100 K": 0.435, "150 K": 0.621, "200 K": 0.74, "250 K": 0.817, "300 K": 0.868, "400 K": 0.929, "500 K": 0.962, "600 K": 0.982}, "notes_on_the_results": {"cautions": ["In this cell, halving or doubling the Gaussian changes the value at 100 K by 15%."]}}, "run_times": ["r²SCAN+rVV10 relaxation, perturbation theory and Allen–Feldman sums in our DFT code (100 atoms): 597 s on 16 vCPUs (AMD EPYC)."]}